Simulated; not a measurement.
{"formula": "Ti3Pt4Sb4", "space_group": "I-42m", "property": "piezoelectric response", "method": {"name": "r²SCAN, from the Berry phases and stresses of strained cells, the Born charges and the vibrations at Γ, at 0 K", "program": "dft", "known_error": "In our tests of r²SCAN on three crystals like wurtzite, d₃₃ was 2 to 20% from the measured one, and a soft crystal's coefficients, or those whose electrons' and atoms' parts largely cancel, can be much further off."}, "notes": ["The coefficients are the independent ones of one domain, in Voigt's notation, with x along a and y in the plane of a and b. e is for a held strain, and d for a free crystal. Both change sign in the inverted crystal.", "The values leave out spin–orbit coupling."], "caution": "The crystal's structure or ground state is in some doubt; see the notes after the results.", "values": {"largest_longitudinal_e_C_per_m2": 0.34, "largest_longitudinal_d_pC_per_N": 2.8, "largest_shear_d_pC_per_N": 5.1, "size_of_hydrostatic_d_pC_per_N": 0.0, "largest_longitudinal_g_mV_m_per_N": 14.6, "largest_thickness_coupling_k2_percent": 0.3, "largest_shear_thickness_coupling_k2_percent": 0.8, "largest_clamped_film_e31f_C_per_m2": 0.33, "largest_harvesting_figure_GPa": 0.56, "e_C_per_m2": {"e14": -0.3, "e36": -0.29}, "d_pC_per_N": {"d14": -5.1, "d36": -4.4}, "elastic_constants_GPa": {"C11": 185, "C12": 112, "C13": 108, "C33": 180, "C44": 59.4, "C66": 66.0}}, "structure": {"cell": {"a": 6.207, "c": 12.18}, "sites": [["Ti", "2a", 0, 0, 0], ["Ti", "4d", 0, 0.5, 0.25], ["Pt", "8i", 0.2319, 0.2319, 0.1309], ["Sb", "4c", 0, 0.5, 0], ["Sb", "4e", 0, 0, 0.2684]], "relaxed_in": "r²SCAN", "starting_structure": "a calculated one from the Open Quantum Materials Database"}, "ground_state": {"method": "r²SCAN", "program": "dft", "energy_above_hull_meV_per_atom": 0, "magnetic_order": "none"}, "notes_on_the_results": {"notes": ["The longitudinal e is largest in size along (x, y, z) = (0.58, 0.58, 0.58), at −0.34 C/m². Of that, −0.08 comes from the electrons with the atoms held, and −0.26 from the atoms' shifts, to which the vibration at 188 cm⁻¹ (59% Sb and 36% Pt, by kinetic energy) gives −0.34.", "A plate's most nearly longitudinal thickness vibration has a coupling k² of up to 0.3%, with the plate's normal along (x, y, z) = (0.57, 0.57, 0.59). Along it, the static permittivity with the cell held is 21.5, and the stiffness against stretching is 216 GPa. A shear thickness vibration's k² is up to 0.8%, with the normal along the lattice's [110]. Its motion is along (x, y, z) = (0.00, 0.00, 1.00), with an e of 0.30 C/m² in size and a stiffness at zero field of 59.4 GPa. The static permittivity along that normal is 21.8.", "In a film that its substrate holds in the plane, the transverse coefficient e₃₁,f, which is the charge on its faces for a stretch in the plane, is up to 0.33 C/m² in size, with the film's normal along (x, y, z) = (0.54, 0.64, 0.54). With that normal, e₃₁,f is +0.33 C/m² for a stretch along (x, y, z) = (−0.66, −0.08, 0.75), against +0.30 for one across that. Of the +0.33, +0.08 comes from the electrons with the atoms held, and +0.25 from the atoms' shifts, to which the vibration at 188 cm⁻¹ (59% Sb and 36% Pt, by kinetic energy) gives +0.42. The harvesting figure e₃₁,f²/ε is up to 0.56 GPa, with the normal along (x, y, z) = (0.54, 0.64, 0.55), where the film's relative permittivity is 21.6.", "In size, the largest longitudinal d is 2.8 pC/N, along (x, y, z) = (0.58, 0.58, 0.58). The largest voltage coefficient g of a plate with electrodes on its faces, which is d over the free crystal's permittivity, both along its normal, is 14.6 mV m/N, along (x, y, z) = (0.58, 0.58, 0.58). The largest shear coefficient of any cut is 5.1 pC/N in size, with the field along a, and the shear in the plane normal to the field. The crystal isn't polar, so an equal pressure on all sides gives no polarisation.", "The remaining notes are on the crystal's structure and ground state.", "Without spin–orbit coupling, a narrow gap in r²SCAN of a compound of Sb, Te, Hg or Tl can be too wide as well as too narrow."]}, "run_times": {"this_property": ["r²SCAN DFPT Γ-point phonons, permittivity and Born charges with their ground state (11 atoms, 5×5×5 k-mesh, further k-points of its own for the field's response): 80 s on 16 vCPUs (Intel Xeon).", "r²SCAN single point with Berry-phase polarisation, 5 runs (11 atoms, 6×6×6 k-mesh): 39 s to 1.9 min each on 4 vCPUs (Intel Xeon), summing to 7.2 min.", "Together these used 50 vCPU-minutes."]}}